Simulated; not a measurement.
{"formula": "KNaHgS2", "space_group": "Cmme", "property": "band gap", "method": {"name": "HSE06, without phonons or spin–orbit coupling, but for the values that name the coupling", "program": "dft", "known_error": "In our tests on 150 semiconductors to which it gave 1 to 4 eV, HSE06 missed the measured gap by 0.3 eV on average, and was up to about 1 eV too narrow in ionic ones."}, "notes": ["The change that spin–orbit coupling makes to the gap is from HSE06 made self-consistent with it.", "Coordinates of k are in the reciprocal axes of the conventional cell."], "structure": {"cell": {"a": 6.314, "b": 14.165, "c": 5.979}, "sites": [["K", "4g", 0, 0.25, 0.2745], ["Na", "4a", 0.25, 0, 0], ["Hg", "4d", 0, 0, 0.5], ["S", "8m", 0, 0.1235, 0.7575]], "relaxed_in": "r²SCAN+rVV10", "starting_structure": "a calculated one from the Alexandria database"}, "values": {"band_gap_eV": 3.09, "gap_type": "indirect", "valence_top_at": "zone-boundary point k = (0, 0, 0.5)", "conduction_bottom_at": "Γ", "least_direct_gap_eV": 3.14, "least_direct_gap_at": "Γ", "band_gap_with_spin_orbit_eV": 3.1, "least_direct_gap_with_spin_orbit_eV": 3.14}, "ground_state": {"method": "r²SCAN+rVV10", "program": "dft", "energy_above_hull_meV_per_atom": 30, "band_gap_eV": 2.43, "band_gap_with_spin_orbit_eV": 2.44, "magnetic_order": "none"}, "run_times": {"this_property": ["HSE06 single point with band energies, 2 runs (10 atoms): 8 s (3×3×3 k-mesh, bands at 1 k-point) and 17 s (36 k-points, bands at 5 k-points) on 16 vCPUs.", "HSE06+SOC single point with band energies (10 atoms, 3×3×3 k-mesh, bands at 1 k-point): 79 s on 16 vCPUs (Intel Xeon).", "Together these used 28 vCPU-minutes."]}}